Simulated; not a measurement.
{"formula": "C10H8N2O2S", "space_group": "P-1", "property": "orbital make-up of the electronic states", "method": {"name": "r²SCAN+rVV10, with Löwdin's projections of the states", "program": "our DFT code", "known_error": "In our tests on 61 crystals, our DFT code and VASP agreed within 0.05 eV on a centre and 1 point on a share nine times in ten, but another choice of orbitals often changes a share by 10 to 60% of itself, and typically moves a centre by 0.1 eV, or by 0.3 for an early metal's d and 0.7 for a metal's p."}, "notes": ["Our DFT code projects the states on free atoms' orbitals, made orthogonal by Löwdin's method, and our own script averages over energy, so counts and shares are approximate.", "A shell's centre is the mean energy of the middle 80% of its filled states, over all its element's atoms, and its marks are the means around their 10% and 90% points. Its count includes its share of the bonds, so a formally empty shell has one too.", "What a shell has below the lowest energy that is counted, as in the 2s bands of N, O and F, is left out, so its count can be short.", "Energies are from the valence-band top, and states are counted down to −12 eV. A shell may have gaps between its marks, so its centre is a mean and needn't be a level. Weight in a distant band can pull a mark far out, and the centre too.", "The shares of the highest filled and the lowest empty state are means over any states that are degenerate with them. Those within 0.3 eV can differ, since a flatter band nearby can outweigh that state.", "The rest of the states lies in shells that aren't named, such as most elements' outer s, or in no orbital, as between the atoms.", "The remaining notes are on the crystal's structure and ground state.", "In a crystal of molecules, the gap in r²SCAN+rVV10 was typically 35 to 45% narrower than by G₀W₀ in our tests."], "caution": "The crystal's structure or ground state is in some doubt; see the notes after the results.", "values": {"filled_shells": {"C 2p": {"electrons_per_atom": 2.7, "centre_eV": -4.65, "lower_mark_eV": -8.8, "upper_mark_eV": -0.9}, "H 1s": {"electrons_per_atom": 0.7, "centre_eV": -5.2, "lower_mark_eV": -9.2, "upper_mark_eV": -2.8}, "O 2p": {"electrons_per_atom": 4.7, "centre_eV": -2.96, "lower_mark_eV": -6.3, "upper_mark_eV": -0.4}, "N 2p": {"electrons_per_atom": 2.8, "centre_eV": -6.56, "lower_mark_eV": -8.0, "upper_mark_eV": -2.3}, "S 3p": {"electrons_per_atom": 2.7, "centre_eV": -4.95, "lower_mark_eV": -8.3, "upper_mark_eV": -0.7}}, "shares_within_0.3_eV_of_the_valence_band_top_percent": {"O 2p": 49, "C 2p": 24, "S 3p": 15, "N 2p": 3, "H 1s": 1, "the rest": 8}, "shares_within_0.3_eV_of_the_conduction_band_bottom_percent": {"N 2p": 53, "C 2p": 30, "O 2p": 9, "S 3p": 3, "H 1s": 1, "the rest": 5}, "shares_of_the_highest_filled_state_percent": {"O 2p": 43, "C 2p": 28, "S 3p": 18, "H 1s": 2, "N 2p": 1, "the rest": 8}, "shares_of_the_lowest_empty_state_percent": {"N 2p": 77, "C 2p": 10, "S 3p": 4, "O 2p": 2, "the rest": 6}}, "structure": {"cell": {"a": 4.902, "b": 6.329, "c": 15.121, "alpha": 97.62, "beta": 97.04, "gamma": 90.81}, "sites": [["C", "2i", 0.1012, 0.4787, 0.359], ["C", "2i", 0.0875, 0.2842, 0.3929], ["C", "2i", 0.1214, 0.8615, 0.6464], ["C", "2i", 0.0889, 0.4746, 0.7112], ["C", "2i", 0.2911, 0.2332, 0.4687], ["C", "2i", 0.3391, 1.0347, 0.1545], ["C", "2i", 0.3118, 0.8169, 0.7175], ["C", "2i", 0.297, 0.6212, 0.7509], ["C", "2i", 0.4994, 0.4325, 0.1742], ["C", "2i", 0.4734, 1.0185, 0.245], ["H", "2i", 0.1389, 0.015, 0.6228], ["H", "2i", 0.2646, 0.5952, 0.3864], ["H", "2i", 0.073, 0.3218, 0.7352], ["H", "2i", 0.2985, 0.4687, 0.1959], ["H", "2i", 0.2457, 0.3161, 0.5333], ["H", "2i", 0.2885, 0.0624, 0.4725], ["H", "2i", 0.5725, 0.5671, 0.1445], ["H", "2i", 0.4993, 0.2825, 0.4599], ["O", "2i", 0.2938, 0.8377, 0.9471], ["O", "2i", 0.4127, 0.8735, 0.2865], ["N", "2i", 0.0147, 0.2407, 0.8986], ["N", "2i", 0.1482, 0.8885, 0.1224], ["S", "2i", 0.4321, 0.2173, 0.0815]], "relaxed_in": "r²SCAN+rVV10", "starting_structure": "a measured one from the Crystallography Open Database"}, "ground_state": {"method": "r²SCAN+rVV10", "program": "our DFT code", "energy_above_hull_meV_per_atom": 334, "magnetic_order": "none"}, "notes_on_the_results": {"notes": ["The remaining notes are on the crystal's structure and ground state.", "The crystal's relaxation moved far from the starting structure.", "Its cell's b ends 10% shorter than in the measured structure from which it began. The calculation leaves out thermal and zero-point expansion."]}, "run_times": {"this_property": ["Our DFT code, r²SCAN+rVV10 single point with density of states (46 atoms, 60 k-points, 432-point k-mesh for the density of states): 1.8 min on 16 vCPUs (AMD EPYC)."]}}